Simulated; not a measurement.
{"formula": "ZnAl2VO6", "space_group": "C2/c", "property": "magnetic ordering temperature, exchange couplings and magnons", "method": {"name": "r²SCAN+U (U = 1 eV on V) fit to collinear orders' energies, with a classical Monte Carlo", "program": "The DFT code and UppASD 6.0.2", "known_error": "On oxides and fluorides with a U it was mostly too low, and came within a quarter of the measured ordering temperature for 7 of 9 in our first test but only 1 of 11 in a second, where it gave 0.1 to 2 times the measured one, and it was far too high for a ferromagnetic iodide."}, "notes": ["The couplings are from the energies of collinear orders, with the relaxed crystal held. 16 runs were made, in cells of up to 40 atoms. The k-meshes have 24 to 48 points.", "The magnons are from linear spin-wave theory without anisotropy.", "The Curie–Weiss temperature is much rougher than an ordering temperature, and can have the wrong sign where couplings compete.", "A coupling's neighbours are the number of such pairs that an atom of its first site has, on average.", "With the same couplings, quantum spins S would have mean-field and Curie–Weiss temperatures (S + 1)/S times as large as these classical ones.", "With a U the couplings and magnons may still be too strong. Classical spins order too low, which can hide that in the temperature.", "The remaining notes are on the crystal's structure and ground state.", "r²SCAN+U can choose the wrong magnetic order, or give one to a crystal that really has none.", "A U can give moments to a compound with one d electron that really has none, as it does the metal SrVO₃, and VO₂, whose ions really pair."], "values": {"curie_temperature_K": 9.2, "mean_field_temperature_K": 17, "curie_weiss_temperature_K": 17, "model_keeps_the_order": true, "magnon_bandwidth_meV": 17, "spin_wave_stiffness_meV_Å2": 21, "exchange_stiffness_pJ_per_m": 0.08, "mean_spins_with_what_they_induce_μB": {"V": 1.0}, "chief_couplings": [{"pair": "V–V", "distance_Å": 3.25, "neighbours": 2, "J_meV": 1.8}, {"pair": "V–V", "distance_Å": 5.42, "neighbours": 2, "J_meV": 0.34}, {"pair": "V–V", "distance_Å": 5.67, "neighbours": 2, "J_meV": -0.13}, {"pair": "V–V", "distance_Å": 6.49, "neighbours": 4, "J_meV": 0.08}, {"pair": "V–V", "distance_Å": 7.09, "neighbours": 2, "J_meV": -0.01}, {"pair": "V–V", "distance_Å": 7.11, "neighbours": 2, "J_meV": 0.05}, {"pair": "V–V", "distance_Å": 7.31, "neighbours": 4, "J_meV": -0.01}]}, "structure": {"cell": {"a": 10.142, "b": 8.097, "c": 5.672, "beta": 111.24}, "sites": [["Zn", "4e", 0, 0.2041, 0.25], ["Al", "8f", 0.2163, 0.0885, 0.7506], ["V", "4e", 0, 0.5977, 0.25], ["O", "8f", 0.0957, 0.3951, 0.1408], ["O", "8f", 0.1431, 0.2877, 0.7383], ["O", "8f", 0.1484, 0.0404, 0.4272]], "relaxed_in": "r²SCAN+U (U = 1 eV on V)", "starting_structure": "a calculated one from the Alexandria database"}, "ground_state": {"method": "r²SCAN+U", "program": "dft", "energy_above_hull_meV_per_atom": 104, "magnetic_order": "ferromagnetic"}, "notes_on_the_results": {"notes": ["They are fitted to E = −Σ J e·e over pairs of unit vectors, so a positive J favours parallel spins. There are 7 couplings, out to 7.3 Å, which take in those of longer bonds. The fit misses the energies by 0.00 meV per spin, where those energies span 4.4 meV per spin.", "All of one atom's couplings add up to: V +4.39 meV.", "In the model this order is stable against every small turn, so no spiral, canting or other order lies lower."]}, "run_times": {"this_property": ["r²SCAN+U single point, 2 runs (20 atoms, 48 k-points, spin-polarised): 21 to 23 s each on 4 vCPUs (AMD EPYC).", "r²SCAN+U single point, 14 runs (40 atoms, spin-polarised): from 11 s (24 k-points) to 25 s (30 k-points) on 16 vCPUs (AMD EPYC), summing to 3.5 min.", "UppASD, classical Heisenberg Monte Carlo temperature scan with the model's ground state and spin waves (2 spins and 18 couplings per cell, supercells of some thousands of spins): 15 s on 16 vCPUs (Intel Xeon).", "Together these used 63 vCPU-minutes."]}}